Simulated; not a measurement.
{"step": "CCHO* → CCO* + H*", "face": "Ru(10-11)", "about": "Part of a network of reactions for the thermal atomic layer deposition of Ru on itself. The slab was cut from the crystal at rev-vdW-DF2's lattice (a = 2.711, c = 4.276 Å), and is 6.5 Å thick, with its lowest 50% of atoms held. In rev-vdW-DF2 its surface energy is 10% above that of the lowest face that was tried, (0001). In rev-vdW-DF2's tests of this slab with Cl, CO and an adatom, a finer k-mesh than the energies' moved an energy of adsorption by up to 0.02 eV (1.0%), a wider cell (where the site was the same) by 0.008 eV (0.4%), and more held layers by 0.09 eV (4.8%), where the percentages are of those energies' mean size.", "method": "Plane-wave PAW DFT in our DFT code. rev-vdW-DF2 made the structures and vibrations, from starts that learned potentials proposed, and r²SCAN+rVV10, optB88-vdW and RPBE are single points on those structures. optB88-vdW is close kin to rev-vdW-DF2, so their agreement shows little, and RPBE has no dispersion, so it binds large fragments too weakly. A star marks what is adsorbed. Each fragment is alone in its cell on a clean face, where a film that grows is crowded and rough. Energies are electronic, with no zero-point energy unless they say so. The slab is Ru56, with its lowest 28 atoms held, in a cell of 0.93 nm² by 22.5 Å, with a dipole correction. Its k-mesh is 2×2 shifted for structures and 3×3 for energies, which are extrapolated from a Gaussian smearing of 0.2 eV. Each energy had a search for lower electronic states. rev-vdW-DF2's also tested for a magnet, and the other methods have spin only where it found one. Wavenumbers are with the slab held still, so by the reduced mass the stretch of a bond to one of its atoms is too low, by up to about half where that atom is much the lighter. Reactants and products are each at their lowest found, and apart, from runs that aren't among those timed here. Atoms count as bonded within 1.22 times the sum of their covalent radii plus 0.1 Å, and hollows of different stacking aren't told apart.", "search": "The learned potential PET-MAD began 18 scans and 40 guesses with the bonds half made, and refined the lowest, which it also tried at 24 other places. Another learned potential climbed from 32 copies of the lowest tops. DFT tried 3 of the lowest paths, and a lower one may exist. Moves between sites and conformers are taken to be faster than the step. One calculator jumped between all these structures, which is the likely cause of any warning on its trajectory's energy.", "known_errors": ["Against 15 barriers of small molecules on Ru, Rh, Ir and NiAl, derived from measurements (three are those of functionals that match molecular beams, one of them RPBE), the mean absolute error was 0.41 eV (46% of the mean size) in rev-vdW-DF2, 0.50 (55%) in r²SCAN+rVV10, 0.35 (39%) in optB88-vdW and 0.16 (18%) in RPBE. On average rev-vdW-DF2 put the 7 from the gas 0.56 eV (77%) too low, the 5 splittings on the surface 0.29 eV (31%) too low and the 3 recombinations 0.28 eV (22%) too high. In rev-vdW-DF2, 29 differences between them of over 0.2 eV (0.87 on average) were 58% off, and 86% had the right sign. So rev-vdW-DF2 missed our pass mark (0.2 eV and 25%, with differences under 50% off and 85% right in sign). RPBE met it. Trends between faces are barely tested. No measured case had a halogen, a precursor or a large ligand, or was on Mo or a silicide.", "A random 162 steps were searched again on PET-MAD alone, about three times as hard and from another seed. In rev-vdW-DF2 its top was over 0.1 eV lower (about 14% of a typical barrier) in 24, and that much higher in 11. Only 10 of the lower ones were converged saddles that lead to the products, and those were at most 0.5 eV lower.", "As a test of the program alone, VASP made r²SCAN+rVV10 single points on the same structures for 1099 steps of smaller fragments without spin. Its barriers differed from our DFT code's by a mean 0.004 eV (0.6% of their mean size), and by at most 0.03."], "outcome": "The top is a saddle that was converged on DFT's forces, with a negative curvature along its mode. DFT relaxations from its two sides gave the structures before and after it. Those could stop at 0.05 eV/Å, so either may be a shelf and no true minimum.", "top_above_the_reactants_eV": {"rev-vdW-DF2": 0.63, "r²SCAN+rVV10": 0.71, "optB88-vdW": 0.61, "RPBE": 0.32, "range": "0.39 eV, 69% of their mean size (0.10 eV without RPBE)"}, "reaction_energy_eV": {"rev-vdW-DF2": -0.3, "r²SCAN+rVV10": -0.29, "optB88-vdW": -0.33, "RPBE": -0.58, "range": "0.29 eV, 77% of their mean size (0.04 eV without RPBE)", "signs": "agree"}, "rates": {"about": "By transition-state theory, at kT/h over the highest in free energy of the top and the two sides, with no tunnelling, diffusion or count of equivalent paths. Where two fragments meet, a constant is per site, and is to be multiplied by both coverages. The adsorbate's atoms vibrate harmonically on a rigid slab, with imaginary modes and those under 50 cm⁻¹ raised to that, which understates the entropy of what is loosely bound.", "°C": [200, 300, 400], "forward": {"rev-vdW-DF2_zero_point_change_to_the_top_eV": -0.13, "rev-vdW-DF2_prefactor_over_the_top_at_300_°C_per_s": "7.8e+13", "log10_rate_constant_per_s": {"rev-vdW-DF2": [8.5, 9.5, 10.2], "r²SCAN+rVV10": [7.6, 8.8, 9.7], "optB88-vdW": [8.7, 9.7, 10.4], "RPBE": [11.8, 12.2, 12.6], "range": [4.2, 3.4, 2.9], "range_without_RPBE": [1.1, 0.9, 0.7]}}, "backward": {"rev-vdW-DF2_zero_point_change_to_the_top_eV": -0.03, "rev-vdW-DF2_prefactor_over_the_top_at_300_°C_per_s": "4.1e+12", "log10_rate_constant_per_s": {"rev-vdW-DF2": [2.9, 4.7, 5.9], "r²SCAN+rVV10": [2.2, 4.1, 5.4], "optB88-vdW": [2.9, 4.6, 5.8], "RPBE": [3.2, 4.9, 6.1], "range": [1.0, 0.8, 0.7], "range_without_RPBE": [0.7, 0.6, 0.5]}}}, "in_rev-vdW-DF2": {"apart": {"CCHO*": "C to 4 Ru; C to 1 Ru; O to 2 Ru", "CCO*": "C to 4 Ru", "H*": "H to 3 Ru"}, "along_the_path": {"before": {"eV_against_the_top_on_the_structures_mesh": 0.0, "parting_C2–H3_Å": 1.31, "bonded": "C to 4 Ru; C to 1 Ru; H to 1 Ru"}, "top": {"eV_against_the_top_on_the_structures_mesh": 0.0, "parting_C2–H3_Å": 1.4, "bonded": "C to 4 Ru; C to 1 Ru; H to 1 Ru"}, "after": {"eV_against_the_top_on_the_structures_mesh": -0.91, "parting_C2–H3_Å": 3.88, "bonded": "C to 4 Ru; H to 3 Ru"}}, "at_the_top": {"bonds_to_the_slab_Å": {"C1–Ru(s)": [2.12, 2.12, 2.13, 2.19], "C2–Ru(s)": [2.44], "H3–Ru(s)": [1.75]}, "own_bonds_Å": {"C1–C2": 1.41, "C2–H3": 1.4, "C2–O4": 1.19}, "bader_charge_e": -0.71, "bader_charges_e": {"C1": -0.53, "C2": 0.95, "H3": -0.08, "O4": -1.04}, "work_function_eV": {"clean": 5.2, "with_it": 5.61}, "d_band_centre_of_the_bonded_atoms_when_clean_eV": -1.38, "largest_move_of_a_slab_atom_Å": 0.09, "wavenumbers_cm-1": "261i 51 146 265 276 368 451 649 749 1131 1715 1807", "structure_Å": "C1 0.00 0.00 0.88; C2 -0.38 0.55 2.12; H3 -1.37 1.50 1.82; O4 -0.22 0.54 3.30; Ru(s) 1.29 1.38 -0.25; Ru(s) 1.28 -1.29 -0.22; Ru(s) -1.36 1.43 0.08; Ru(s) -1.39 -1.37 0.03"}}, "run_times": ["a search for a fragment's poses with the learned potential PET-MAD (60 atoms): 423 s on 16 vCPUs (Intel Xeon).", "a search for a step's saddles with the learned potential PET-MAD (60 atoms): 1,174 s on 16 vCPUs (Intel Xeon).", "rev-vdW-DF2 search for a saddle and its ends in our DFT code, with the learned potential PET-MAD choosing the steps (60 atoms): 793 s on 16 vCPUs (AMD EPYC).", "rev-vdW-DF2 relaxation of a slab in our DFT code (56 atoms): 27 s on 16 vCPUs (AMD EPYC).", "rev-vdW-DF2 single point on a slab in our DFT code, with a search for lower electronic states, 3 runs (56 to 60 atoms): 19 to 294 s each on 16 vCPUs (AMD EPYC).", "r²SCAN+rVV10 single point on a slab in our DFT code, with a search for lower electronic states, 2 runs (56 to 60 atoms): 134 to 289 s each on 16 vCPUs (AMD EPYC, Intel Xeon).", "optB88-vdW single point on a slab in our DFT code, with a search for lower electronic states, 2 runs (56 to 60 atoms): 40 to 45 s each on 16 vCPUs (AMD EPYC).", "RPBE single point on a slab in our DFT code, with a search for lower electronic states, 2 runs (56 to 60 atoms): 29 to 65 s each on 16 vCPUs (AMD EPYC, Intel Xeon).", "searches for saddles and their ends with a learned potential, and not DFT (60 atoms): 31 s on one shared H100.", "rev-vdW-DF2 force constants of an adsorbate by finite differences in our DFT code (60 atoms): 279 s on 16 vCPUs (AMD EPYC)."]}